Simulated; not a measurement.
{"formula": "Nb2V3Ge", "space_group": "R-3m", "property": "electric field gradients and quadrupole couplings", "method": {"name": "r²SCAN", "program": "dft", "known_error": "In our tests on 74 crystals, 83 quadrupole couplings of various elements lay typically 10% from the measured ones, and within 25% four times in five, though small ones can be far off."}, "notes": ["The gradients are for atoms at rest. Vzz is the tensor's principal value of largest size. A coupling is the size of eQVzz/h, for the isotope's tabulated quadrupole moment Q (Stone, IAEA, INDC(NDS)-0833, 2021)."], "caution": "Some of these results are doubtful; see the notes after them.", "structure": {"cell": {"a": 4.928, "c": 12.834}, "sites": [["Nb", "6c", 0, 0, 0.3744], ["V", "9d", 0.5, 0, 0.5], ["Ge", "3a", 0, 0, 0]], "relaxed_in": "r²SCAN", "starting_structure": "a calculated one from the Alexandria database"}, "values": {"sites": {"Nb": {"Vzz_1e21_V_per_m2": -3.21, "asymmetry": 0.0, "Vzz_axis": "along c (towards a neighbouring Nb)", "isotope": "93Nb", "quadrupole_coupling_size_MHz": 24.8, "highest_NQR_line_MHz": 4.14}, "V": {"Vzz_1e21_V_per_m2": -1.67, "asymmetry": 0.82, "isotope": "51V", "quadrupole_coupling_size_MHz": 2.09, "highest_NQR_line_MHz": 0.417}, "Ge": {"Vzz_1e21_V_per_m2": -8.11, "asymmetry": 0.0, "isotope": "73Ge", "quadrupole_coupling_size_MHz": 38.4, "highest_NQR_line_MHz": 6.4}}}, "ground_state": {"method": "r²SCAN", "program": "dft", "energy_above_hull_meV_per_atom": 30, "magnetic_order": "none"}, "notes_on_the_results": {"notes": ["By Löwdin's projections, Nb's d orbitals hold 4.38 electrons, and dxy + dx²−y² − (dxz + dyz)/2 − dz² is 0.00, with z along the axis of Vzz. These counts move charge from anions to cations, so they compare only between sites with like neighbours, and to about 0.03 electron. A positive imbalance makes Vzz more positive, but uneven p orbitals, which aren't counted, often outweigh it.", "At V and Ge, a coarser mesh of k-points may change the gradient by up to a quarter, or by 0.04 × 10²¹ V/m² where it is small.", "Where the asymmetry is near 1, Vzz's sign and axis say little.", "The remaining notes are on the crystal's structure and ground state.", "Another structure of this formula, one built by analogy with a form of Ta₂V₃Ge, in space group P6_3/mmc, lies 9 meV per atom below the crystal."]}, "run_times": {"this_property": ["r²SCAN single point with electric field gradients (6 atoms, 17×17×17 k-mesh): 10 s on 16 vCPUs (AMD EPYC).", "r²SCAN single point with electric field gradients (6 atoms, 13×13×13 k-mesh): 14 s on 4 vCPUs (AMD EPYC).", "r²SCAN single point (6 atoms, 1,024 k-points): 22 s on 4 vCPUs (Intel Xeon).", "Together these used 5.1 vCPU-minutes."]}}